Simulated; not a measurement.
{"material": "amorphous Ti₀.₆Ga₀.₄O₁.₃₁N₀.₃₃ on GaN", "family": "amorphous insulators on GaN and silicon carbide", "design": {"channel": "GaN", "host": "Ti", "guest": "Ga", "share": 0.4, "nitrogen": 0.2}, "what": "one cell of amorphous Ti₀.₆Ga₀.₄O₁.₃₁N₀.₃₃", "formula": "Ga17Ti26N15O55", "method": "Quenched from the melt with the learned potential PET-MAD, which also gave the vibrations, and relaxed with its cell in r²SCAN (our DFT code). The gap with vibrations is from one snapshot, so its difference from the gap at rest is noisy. A gap is at Γ. It passes over one filled level for every 20 anions, and up to as many empty ones that are spread over fewer than ten atoms. The optical permittivity is from r²SCAN in VASP.", "check_against_measurements": {"summary": "Barriers for holes were compared with 18 photoemission values from three groups, mostly of simple oxides on GaN. A change of insulator within one group's values was 0.63 eV off, against 1.03 eV for predicting no change, but among the metal oxides alone it was hardly better than predicting no change. Barriers for electrons failed the same check (1.6 eV off, no better than no change), and oxynitrides, the interface's own dipole and the other properties are unchecked.", "properties": {"barrier for holes": {"bar": "missed, with an error in a change of 0.63 eV, where 0.5 was allowed and predicting no change gives 1.03", "least_change_taken_as_resolved": "0.65 eV"}}, "failed": {"barrier for electrons": "an error in a change of 1.63 eV, against a bar of 0.50 and 1.60 for predicting no change"}}, "known_limit": "Against 12 measured cases on GaN and SiC, ten of this method's conduction edges were within about 0.8 eV, as often high as low. MgO's was about 3 eV too low, and that of an oxide of Al and Ti 1.5 eV too high. So a change in the barrier for electrons between insulators was no better than predicting none.", "caveats": ["By our own rule, a cell is partly crystallised if its cations' strongest Bragg peak is over half a perfect crystal's. Glassy ones have 0.15 to 0.4 of it, and some lie between.", "The hybrid's gaps of these glasses can miss those of real films by about 2 eV either way. Silica's is 9.9 eV against a measured 8.9 (Afanas'ev and Stesmans, 2000), and MgO's barriers on GaN are 2.3 eV for holes and 0.1 for electrons, against a measured 1.2 and 2.8 (Supardan and colleagues, 2019)."], "quench_ps": 14.4, "partly_crystallised": false, "density_g_cm3": 4.108, "optical_permittivity_zz": 4.912, "gap_ev": {"r2scan": 2.645, "hse06": 3.709, "dielectric_dependent_pbe0": 4.056, "dielectric_dependent_pbe0_with_vibrations": 4.056}, "cations": {"Ga": {"anions_around": 4.0, "median_bond_angstrom": 1.89}, "Ti": {"anions_around": 5.308, "median_bond_angstrom": 1.947}}, "largest_force_left_ev_angstrom": 0.053, "structure_from_learned_potential": {"lattice_angstrom": [[11.252, 0.0, 0.0], [0.0, 11.252, 0.0], [0.0, 0.0, 11.252]], "sites_fractional": [["Ga", 0.4496, 0.5811, 0.6187], ["O", 0.5324, 0.2365, 0.5481], ["O", 0.4976, 0.8634, 0.5265], ["O", 0.3701, 0.4671, 0.1137], ["O", 0.2515, 0.2635, 0.5642], ["Ga", 0.2037, 0.1192, 0.619], ["Ga", 0.4018, 0.3168, 0.5054], ["O", 0.5428, 0.2952, 0.1185], ["O", 0.0726, 0.0631, 0.5418], ["O", 0.1181, 0.1276, 0.7599], ["O", 0.4873, 0.7201, 0.2718], ["Ti", 0.6878, 0.2381, 0.5491], ["Ti", 0.3653, 0.8645, 0.6211], ["O", 0.1294, 0.5338, 0.546], ["O", 0.2679, 0.9103, 0.113], ["N", 0.4013, 0.6021, 0.9193], ["Ti", 0.3894, 0.0244, 0.8329], ["Ti", 0.8819, 0.8462, 0.0318], ["O", 0.6278, 0.716, 0.8749], ["Ga", 0.3309, 0.7187, 0.8244], ["O", 0.0253, 0.339, 0.4129], ["O", 0.483, 0.784, 0.0509], ["Ga", 0.8533, 0.3013, 0.2498], ["Ti", 0.9119, 0.2819, 0.7364], ["O", 0.1013, 0.1233, 0.0626], ["Ti", 0.0819, 0.4528, 0.8649], ["O", 0.2131, 0.3564, 0.2363], ["O", 0.8877, 0.5477, 0.4753], ["O", 0.6832, 0.0687, 0.5105], ["O", 0.1303, 0.8732, 0.3095], ["O", 0.9141, 0.9649, 0.3986], ["Ti", 0.1654, 0.1744, 0.9164], ["Ti", 0.8446, 0.7177, 0.4972], ["O", 0.2294, 0.6721, 0.3817], ["N", 0.871, 0.7409, 0.8924], ["N", 0.8232, 0.194, 0.3746], ["Ga", 0.7252, 0.5167, 0.6582], ["Ga", 0.0922, 0.4475, 0.1556], ["O", 0.4903, 0.3876, 0.9148], ["Ti", 0.1552, 0.884, 0.0044], ["O", 0.8793, 0.034, 0.0811], ["N", 0.684, 0.9335, 0.7455], ["N", 0.3254, 0.1641, 0.1917], ["Ti", 0.3356, 0.4497, 0.9523], ["Ga", 0.0323, 0.5015, 0.4161], ["O", 0.1819, 0.7687, 0.883], ["O", 0.713, 0.9114, 0.0006], ["Ga", 0.7512, 0.7807, 0.775], ["Ti", 0.1465, 0.7231, 0.2377], ["Ti", 0.768, 0.0322, 0.3712], ["Ti", 0.9839, 0.19, 0.4428], ["O", 0.0147, 0.934, 0.9216], ["Ga", 0.0035, 0.0051, 0.7687], ["N", 0.7738, 0.4488, 0.2394], ["N", 0.4848, 0.0325, 0.9893], ["Ti", 0.1586, 0.1984, 0.2115], ["Ti", 0.5259, 0.2108, 0.9425], ["Ga", 0.6394, 0.9287, 0.5873], ["O", 0.7855, 0.2381, 0.1078], ["Ti", 0.4331, 0.6495, 0.1352], ["O", 0.2345, 0.4636, 0.7988], ["O", 0.3278, 0.0245, 0.6639], ["O", 0.3588, 0.4531, 0.581], ["O", 0.8346, 0.4383, 0.7634], ["O", 0.436, 0.3513, 0.3518], ["N", 0.6773, 0.1603, 0.9374], ["N", 0.0299, 0.5755, 0.2561], ["O", 0.2198, 0.8651, 0.5329], ["O", 0.54, 0.618, 0.4872], ["N", 0.742, 0.6633, 0.3547], ["O", 0.7032, 0.4111, 0.5269], ["N", 0.0014, 0.3, 0.165], ["O", 0.9076, 0.2338, 0.5895], ["O", 0.7163, 0.2302, 0.7044], ["O", 0.5723, 0.5481, 0.1296], ["Ti", 0.5892, 0.7344, 0.3971], ["N", 0.4282, 0.8631, 0.8009], ["Ti", 0.186, 0.6953, 0.5271], ["Ti", 0.8537, 0.5589, 0.8943], ["Ti", 0.559, 0.8571, 0.9365], ["O", 0.9458, 0.4965, 0.9963], ["O", 0.6787, 0.0285, 0.2358], ["O", 0.8307, 0.7356, 0.13], ["Ti", 0.5605, 0.5476, 0.8794], ["O", 0.2844, 0.2689, 0.9372], ["O", 0.7107, 0.4902, 0.9598], ["O", 0.0198, 0.588, 0.7995], ["O", 0.2447, 0.0236, 0.9127], ["O", 0.0083, 0.8639, 0.6932], ["O", 0.0169, 0.7545, 0.4866], ["O", 0.0576, 0.3613, 0.714], ["Ga", 0.7233, 0.0878, 0.7955], ["Ti", 0.0654, 0.9166, 0.4442], ["O", 0.2668, 0.6746, 0.1503], ["N", 0.3223, 0.6946, 0.6509], ["Ti", 0.7191, 0.0641, 0.0784], ["N", 0.782, 0.678, 0.6436], ["Ga", 0.3713, 0.0328, 0.1086], ["O", 0.0939, 0.1205, 0.3314], ["Ga", 0.7392, 0.4996, 0.3974], ["Ga", 0.0242, 0.7553, 0.8149], ["Ti", 0.3869, 0.3243, 0.2071], ["Ga", 0.8571, 0.6102, 0.2281], ["N", 0.5711, 0.5311, 0.7218], ["O", 0.0496, 0.8004, 0.1001], ["O", 0.0122, 0.28, 0.9127], ["O", 0.8881, 0.1156, 0.7994], ["Ga", 0.2039, 0.4144, 0.6379], ["O", 0.4705, 0.1612, 0.7973], ["O", 0.1653, 0.4683, 0.009], ["Ti", 0.6561, 0.4192, 0.1065], ["Ti", 0.9423, 0.2022, 0.0478], ["O", 0.7193, 0.8483, 0.4654]]}, "structure_after_r2scan": {"lattice_angstrom": [[11.397, -0.143, -0.1], [-0.143, 10.813, 0.198], [-0.1, 0.198, 11.552]], "sites_fractional": [["Ga", 0.4455, 0.5951, 0.6131], ["O", 0.5064, 0.2338, 0.564], ["O", 0.4794, 0.9114, 0.5384], ["O", 0.3804, 0.4529, 0.1092], ["O", 0.2368, 0.2693, 0.5648], ["Ga", 0.1894, 0.1239, 0.6325], ["Ga", 0.3866, 0.3225, 0.5035], ["O", 0.5515, 0.2838, 0.1244], ["O", 0.0483, 0.0757, 0.5657], ["O", 0.1267, 0.129, 0.7783], ["O", 0.4865, 0.72, 0.267], ["Ti", 0.6588, 0.2509, 0.5582], ["Ti", 0.3563, 0.8853, 0.6234], ["O", 0.1317, 0.5408, 0.548], ["O", 0.2581, 0.8777, 0.1227], ["N", 0.3997, 0.595, 0.9055], ["Ti", 0.3878, 0.0236, 0.8436], ["Ti", 0.8809, 0.8417, 0.0198], ["O", 0.6309, 0.7155, 0.8642], ["Ga", 0.3267, 0.7198, 0.8183], ["O", 0.0366, 0.3489, 0.4078], ["O", 0.4902, 0.7661, 0.0458], ["Ga", 0.8724, 0.2975, 0.2467], ["Ti", 0.8883, 0.2993, 0.7088], ["O", 0.1086, 0.107, 0.0816], ["Ti", 0.0783, 0.4443, 0.8714], ["O", 0.227, 0.3448, 0.238], ["O", 0.8951, 0.5556, 0.4732], ["O", 0.6838, 0.0931, 0.4959], ["O", 0.1111, 0.8776, 0.3025], ["O", 0.8988, 0.9188, 0.4212], ["Ti", 0.1702, 0.1641, 0.9328], ["Ti", 0.8523, 0.7406, 0.4859], ["O", 0.2328, 0.6893, 0.378], ["N", 0.8697, 0.7387, 0.8806], ["N", 0.8602, 0.1659, 0.3542], ["Ga", 0.7103, 0.5381, 0.6443], ["Ga", 0.1133, 0.45, 0.1621], ["O", 0.4902, 0.382, 0.9171], ["Ti", 0.149, 0.8737, 0.9984], ["O", 0.8856, 0.0218, 0.0807], ["N", 0.6872, 0.9443, 0.7326], ["N", 0.3265, 0.1421, 0.2024], ["Ti", 0.3361, 0.44, 0.9518], ["Ga", 0.0381, 0.517, 0.4157], ["O", 0.179, 0.7658, 0.8778], ["O", 0.717, 0.9085, 0.9924], ["Ga", 0.7535, 0.7892, 0.7633], ["Ti", 0.164, 0.7343, 0.2285], ["Ti", 0.7692, 0.0218, 0.3711], ["Ti", 0.9861, 0.2012, 0.4554], ["O", 0.0148, 0.9398, 0.9187], ["Ga", 0.9983, 0.0165, 0.764], ["N", 0.7876, 0.4439, 0.2428], ["N", 0.4809, 0.0259, 0.9995], ["Ti", 0.1655, 0.1813, 0.2264], ["Ti", 0.531, 0.2038, 0.9512], ["Ga", 0.631, 0.9493, 0.5809], ["O", 0.8004, 0.2323, 0.1089], ["Ti", 0.4372, 0.6352, 0.1421], ["O", 0.2286, 0.439, 0.802], ["O", 0.3113, 0.0333, 0.6867], ["O", 0.3517, 0.463, 0.5759], ["O", 0.8166, 0.4545, 0.7535], ["O", 0.4359, 0.3413, 0.3544], ["N", 0.6826, 0.1581, 0.9414], ["N", 0.0418, 0.5801, 0.2536], ["O", 0.2181, 0.8895, 0.5236], ["O", 0.5424, 0.6424, 0.4912], ["N", 0.7546, 0.6722, 0.3472], ["O", 0.6852, 0.4253, 0.519], ["N", 0.0188, 0.2963, 0.1705], ["O", 0.8722, 0.2666, 0.562], ["O", 0.701, 0.2415, 0.7061], ["O", 0.5802, 0.5372, 0.1511], ["Ti", 0.6021, 0.7341, 0.379], ["N", 0.432, 0.8658, 0.8062], ["Ti", 0.188, 0.7074, 0.5205], ["Ti", 0.8442, 0.5521, 0.8901], ["Ti", 0.562, 0.8494, 0.9348], ["O", 0.9397, 0.476, 0.9817], ["O", 0.6897, 0.0167, 0.234], ["O", 0.8288, 0.722, 0.1139], ["Ti", 0.5561, 0.5439, 0.8692], ["O", 0.2961, 0.2535, 0.957], ["O", 0.7029, 0.4911, 0.9633], ["O", 0.0216, 0.5814, 0.7982], ["O", 0.2509, 0.0118, 0.936], ["O", 0.0054, 0.8705, 0.6943], ["O", 0.0304, 0.7546, 0.4914], ["O", 0.0392, 0.3569, 0.7129], ["Ga", 0.7209, 0.0954, 0.7987], ["Ti", 0.0689, 0.9307, 0.4355], ["O", 0.2744, 0.6456, 0.1609], ["N", 0.3193, 0.7057, 0.6491], ["Ti", 0.7293, 0.0603, 0.0801], ["N", 0.7812, 0.699, 0.626], ["Ga", 0.3618, 0.0122, 0.1095], ["O", 0.1019, 0.1083, 0.3589], ["Ga", 0.7574, 0.4998, 0.3945], ["Ga", 0.0219, 0.7512, 0.8067], ["Ti", 0.3956, 0.3082, 0.21], ["Ga", 0.8725, 0.6103, 0.2244], ["N", 0.5635, 0.5348, 0.7145], ["O", 0.0477, 0.7867, 0.0922], ["O", 0.0312, 0.2685, 0.9306], ["O", 0.8858, 0.133, 0.7806], ["Ga", 0.1992, 0.4181, 0.6424], ["O", 0.4793, 0.1583, 0.8075], ["O", 0.1686, 0.4686, 0.0089], ["Ti", 0.6636, 0.4149, 0.1127], ["Ti", 0.9579, 0.1958, 0.0581], ["O", 0.6894, 0.8636, 0.455]]}, "run_times": ["r²SCAN and HSE06 on the channel's crystal in our DFT code (4 atoms): 11 s on 16 vCPUs (Intel Xeon).", "melt, quench and vibrations of the glass with PET-MAD, 6 runs (113 atoms): 3,117 to 3,287 s each on 4 vCPUs (AMD EPYC).", "r²SCAN relaxation of the glass in our DFT code, 6 runs (113 atoms): 217 to 838 s each on 16 vCPUs (AMD EPYC, Intel Xeon).", "levels of the glass in our DFT code, once with HSE06 and twice with dielectric-dependent PBE0, 6 runs (113 atoms): 338 to 875 s each on 16 vCPUs (AMD EPYC, Intel Xeon).", "melt and quench of the insulator on the channel with PET-MAD, 10 runs (295 atoms): 1,272 to 5,015 s each on 16 vCPUs (AMD EPYC).", "r²SCAN relaxation of the stack in our DFT code, 10 runs (385 atoms): 365 to 771 s each on 16 vCPUs (AMD EPYC, Intel Xeon)."]}